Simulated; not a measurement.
{"formula": "GdPu2H8", "space_group": "Immm", "property": "relaxed structure and formation energy", "method": {"name": "r²SCAN", "program": "dft", "known_error": "On compounds of Pa to Cm in our tests, with or without rVV10, it missed over 50 measured formation enthalpies by 0.07 to 0.08 eV per atom and 147 volumes by 2.2% on average."}, "notes": ["A learned potential took the relaxation's first steps, and DFT finished it. No distortion of lower symmetry was looked for, except any that an order of spins or orbitals brings, so the crystal may be unstable against one.", "The values with spin–orbit coupling rest on a further run, with no atom moved and the spins started along c. All the others leave it out. With Pa to Cm we haven't tested the coupling's effect on the formation energy against measurement, and it can differ much between functionals and between programs.", "The hull is built from a list of measured and predicted phases of these elements, in the same method. Most of those were relaxed by a learned potential and then loosely by DFT, which in a few left the potential's cell as it was.", "In our tests the cohesive energies of Th to Cm missed by up to 1 eV per atom.", "The density takes Pu's mass number as 244.", "The states at the Fermi level are averaged over about 0.1 eV.", "The formation energy leaves out zero-point energy, which matters with so much hydrogen.", "A label such as H1 counts that element's sites, in the structure's order.", "Our list of phases has no other structure of this formula, so none was compared.", "A partly filled 5f shell has several states in r²SCAN, and a calculation can end in one that is up to 0.1 eV per atom above the lowest, with another gap and another ranking of the magnetic orders. In our tests, r²SCAN's volumes for metals with moments on plutonium ran from 6% too small to 10% too large.", "The moments on plutonium are the spins alone, without the orbital moment, which opposes the spin and is usually as large or larger. The real moments on plutonium, and their order, may be quite different, and in many such metals they vanish. With five 5f electrons plutonium's real moment is about 1 μB at most, and with six it is zero, so a larger spin here doesn't mean a larger real moment.", "Plutonium has no stable isotope, so this crystal is radioactive.", "DFT can miss strong correlation in the 5f bands of plutonium, so the real states at the Fermi level may be quite different.", "r²SCAN can give a metal moments that are too large, or that the real one lacks, and can choose the wrong order."], "structure": {"cell": {"a": 3.765, "b": 5.273, "c": 11.261}, "sites": [["Gd", "2a", 0, 0, 0], ["Pu", "4i", 0, 0, 0.3246], ["H", "4h", 0, 0.2339, 0.5], ["H", "4j", 0.5, 0, 0.1729], ["H", "8l", 0, 0.2617, 0.1547]], "relaxed_in": "r²SCAN", "before_relaxation": {"source": "a guess, made by putting other elements into another crystal's structure, and relaxing or resizing it with learned potentials", "space_group": "Immm", "cell": {"a": 3.775, "b": 5.187, "c": 11.296}, "sites": [["Gd", "2a", 0, 0, 0], ["Pu", "4i", 0, 0, 0.3247], ["H", "4h", 0, 0.2338, 0.5], ["H", "4j", 0.5, 0, 0.1751], ["H", "8l", 0, 0.2616, 0.156]]}}, "values": {"formation_energy_eV_per_atom": -0.627, "energy_above_hull_meV_per_atom": 7, "cohesive_energy_eV_per_atom": 3.28, "band_gap_eV": 0.0, "states_at_fermi_level_per_eV_per_atom": 0.3, "unenhanced_sommerfeld_coefficient_mJ_per_K2_per_mol_of_atoms": 0.71, "density_g_per_cm3": 9.71, "volume_Å3_per_atom": 10.16, "magnetic_order": "antiferromagnetic", "kind_of_order_is_decided_in_this_method": true, "net_moment_μB_per_formula_unit": 0.0, "formation_energy_with_spin_orbit_eV_per_atom": -0.613, "band_gap_with_spin_orbit_eV": 0.0, "states_at_fermi_level_with_spin_orbit_per_eV_per_atom": 0.41, "dimensions_of_bonding": 3, "is_polar": false, "nearest_neighbours_Å": {"Gd–H": 2.22, "Pu–H": 2.28, "H–H": 2.31}, "neighbours": {"Gd": "12 H (4 at 2.22, 4 at 2.35 and 4 at 2.71 Å), 2 Pu at 3.66 Å and 2 Gd at 3.76 Å [distorted GdH₁₂ cuboctahedron]", "Pu": "12 H at 2.28 to 2.64 Å, 4 Pu at 3.65 Å and 1 Gd at 3.66 Å [distorted PuH₁₂ anticuboctahedron]", "H1": "2 Pu at 2.33 Å and 2 Gd at 2.35 Å", "H2": "8 H (2 at 2.31, 4 at 2.34 and 2 at 2.40 Å), 4 Pu (2 at 2.54 and 2 at 2.64 Å) and 2 Gd at 2.71 Å", "H3": "1 Gd at 2.22 Å and 3 Pu (2 at 2.28 and 1 at 2.36 Å)"}, "lowest_mixture_of_other_formulas": [{"formula": "GdH3", "space_group": "P-3c1", "share_of_atoms": 0.364, "formation_energy_eV_per_atom": -0.674, "structure_is_from": "the Materials Project"}, {"formula": "PuH3", "space_group": "P6_3/mmc", "share_of_atoms": 0.364, "formation_energy_eV_per_atom": -0.592, "structure_is_from": "the Materials Project"}, {"formula": "PuH2", "space_group": "Fm-3m", "share_of_atoms": 0.273, "formation_energy_eV_per_atom": -0.638, "structure_is_from": "the Materials Project"}], "energy_above_that_mixture_meV_per_atom": 7}, "notes_on_the_results": {"notes": ["Through its 12 H, Gd shares faces with 2 Gd and 10 Pu, and corners with 4 Pu. Through its 12 H, Pu shares faces with 5 Gd and 6 Pu, an edge with 1 Pu, and corners with 2 Gd and 2 Pu.", "The formation energy is relative to ferromagnetic hcp Gd, distorted δ-Pu (not its usual form, antiferromagnetic in r²SCAN, unlike the real metal) and H₂ molecules.", "The relaxed crystal is itself among the listed phases, one built by analogy with a form of CePu₂H₈."]}, "run_times": {"relaxation_and_ground_state": ["The learned potential PET-OMat, first guess at the structure, which DFT may not use (11 atoms): 8 s on 4 vCPUs (AMD EPYC).", "r²SCAN single point, 6 runs (11 atoms, spin-polarised): from 41 s (320 k-points, light settings) to 79 s (400 k-points, light settings) on 4 vCPUs (Intel Xeon), summing to 6.0 min.", "r²SCAN single point, 15 runs (spin-polarised): from 20 s (22 atoms, 200 k-points, light settings) to 5.5 min (22 atoms, 480 k-points) on 16 vCPUs (Intel Xeon), summing to 15 min.", "r²SCAN relaxation, 2 runs (spin-polarised): 76 s (11 atoms, 432 k-points, 7 steps) and 3.6 min (22 atoms, 180 k-points, 8 steps) on 16 vCPUs (Intel Xeon).", "r²SCAN single point with band energies (22 atoms, 480 k-points, bands at 202 k-points, spin-polarised): 3.5 min on 16 vCPUs (Intel Xeon).", "r²SCAN single point with density of states (22 atoms, 96 k-points, 768-point k-mesh for the density of states, spin-polarised): 72 s on 16 vCPUs (Intel Xeon).", "r²SCAN+SOC single point with density of states (22 atoms, 96 k-points, 768-point k-mesh for the density of states): 8.6 min on 16 vCPUs (Intel Xeon).", "Together these used 9.2 vCPU-hours."]}}